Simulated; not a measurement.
{"formula": "TlAuS", "space_group": "Pmma", "property": "electric field gradients and quadrupole couplings", "method": {"name": "r²SCAN+rVV10", "program": "dft", "known_error": "These runs use's own PAW data, which differ from the ground state's."}, "notes": ["The gradients are for atoms at rest. Vzz is the tensor's principal value of largest size. A coupling is the size of eQVzz/h, for the isotope's tabulated quadrupole moment Q (Stone, IAEA, INDC(NDS)-0833, 2021).", "Spin–orbit coupling is left out, which can move the gradients at and beside Tl and Au. In our tests it moved some heavy elements' by next to nothing, and Bi's in Bi₂Se₃ by over half.", "We haven't compared a gradient at Tl with measurement, so the known error doesn't cover it.", "The remaining notes are on the crystal's structure and ground state.", "Without spin–orbit coupling, a narrow gap in r²SCAN+rVV10 of a compound of Sb, Te, Hg or Tl can be too wide as well as too narrow."], "values": {"sites": {"Tl": {"Vzz_1e21_V_per_m2": 19.1, "asymmetry": 0.18}, "Au": {"Vzz_1e21_V_per_m2": -52.1, "asymmetry": 0.05, "Vzz_axis": "towards a neighbouring S", "isotope": "197Au", "quadrupole_coupling_size_MHz": 690, "highest_NQR_line_MHz": 345}, "S": {"Vzz_1e21_V_per_m2": -9.09, "asymmetry": 0.15, "isotope": "33S", "quadrupole_coupling_size_MHz": 15.2, "highest_NQR_line_MHz": 7.65}}}, "structure": {"cell": {"a": 6.456, "b": 4.441, "c": 5.404}, "sites": [["Tl", "2e", 0.25, 0, 0.3019], ["Au", "2b", 0, 0.5, 0], ["S", "2f", 0.25, 0.5, 0.6918]], "relaxed_in": "r²SCAN+rVV10", "starting_structure": "a calculated one, made by putting other elements into a structure from the Materials Project or the Crystallography Open Database and relaxing it with the learned potential PET-OMat"}, "ground_state": {"method": "r²SCAN+rVV10", "program": "dft", "energy_above_hull_meV_per_atom": 22, "magnetic_order": "none"}, "notes_on_the_results": {"notes": ["Among the atoms of Au, Vzz lies along 2 different directions.", "By Löwdin's projections in the DFT code, Au's d orbitals hold 9.60 electrons, and dxy + dx²−y² − (dxz + dyz)/2 − dz² is +0.23, with z along the axis of Vzz. These counts move charge from anions to cations, so they compare only between sites with like neighbours, and to about 0.03 electron. A positive imbalance makes Vzz more positive, but uneven p orbitals, which aren't counted, often outweigh it.", "The gradient at Au is less sure than the known error says. Those of linear gold(I) were 11 to 38% too small, and those of square-planar gold(III) up to 1.9 mm/s off, most of all where the measured one is near zero."]}, "run_times": {"this_property": ["r²SCAN+rVV10 single point with electric field gradients (6 atoms, 588 k-points): 17 s on 4 vCPUs (Intel Xeon).", "r²SCAN+rVV10 single point (6 atoms, 588 k-points): 25 s on 4 vCPUs (Intel Xeon).", "Together these used 2.8 vCPU-minutes."]}}